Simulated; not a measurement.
{"formula": "CsOH", "space_group": "Pnma", "property": "large polarons", "method": {"name": "r²SCAN, by Fröhlich's model and Feynman's solution of it, from the band masses, the Born charges and the vibrations at Γ", "program": "dft", "known_error": "In our tests on six simple semiconductors and halides, the electrons' coupling lay within 20% of the value that follows from measurements in five (listed by Devreese, arXiv:cond-mat/0004497) and was half of it in CuCl (whose measured phonon we took from memory), and holes, edges of d or f bands and compounds of Pb, Bi or Po weren't tested."}, "notes": ["Masses are in electron masses, at the polar phonons' energy from each band edge, and α is the Fröhlich coupling. The model leaves out short-range forces, which can trap a carrier whatever its α.", "Here k is in the reciprocal vectors of the cell that is given.", "The remaining notes are on the crystal's structure and ground state.", "The gap in r²SCAN is typically 20 to 30% too narrow, by our tests."], "values": {"electron_frohlich_coupling": 4.45, "electron_polaron_binding_meV": 149, "electron_polaron_mass_m_e": 2.1, "hole_frohlich_coupling": null, "hole_polaron_binding_meV": null, "hole_polaron_mass_m_e": null, "mean_longitudinal_polar_phonon_meV": 31}, "structure": {"cell": {"a": 4.502, "b": 4.332, "c": 11.414}, "sites": [["Cs", "4c", 0.2466, 0.25, 0.1117], ["O", "4c", 0.222, 0.25, 0.844], ["H", "4c", 0.377, 0.25, 0.7849]], "relaxed_in": "r²SCAN", "starting_structure": "a calculated one from the Materials Cloud three-dimensional crystals database, as copied in the data set Massive Atomic Diversity"}, "ground_state": {"method": "r²SCAN", "program": "dft", "energy_above_hull_meV_per_atom": 0, "magnetic_order": "none"}, "notes_on_the_results": {"notes": ["ε∞ is 2.77 and ε₀ is 11.6, and 1/ε∞ − 1/ε₀, as a mean over directions, is 0.275. The longitudinal polar modes that screen most lie at about 29 meV.", "Electrons, at Γ: the conductivity mass is 0.65, and α uses ⟨√m⟩² = 0.59, over 2 bands. Summed over the polar modes, α is 4.45, and with a mean phonon of 31 meV the length √(ħ/2mω) is 14.3 Å. The polaron is bound by 149 meV, and its mass is 2.1. The bands' mixing, which is left out, would make the polaron heavier. By direction and band, the masses run from about 0.36 to 1.3 or more, so one mass stands for them only roughly.", "Holes, at Γ: the conductivity mass is 3.0, and α uses ⟨√m⟩² = 3.8, over 2 bands. Summed over the polar modes, α is 11.30, and with a mean phonon of 31 meV the length √(ħ/2mω) is 5.6 Å. The polaron is bound by 514 meV, and its mass is 910. With the band's anisotropy, the coupling adds to the polaron's mass, to first order, as α = 13.93 would in a round band. The bands' mixing, which is left out, would make the polaron heavier. By direction and band, the masses run from about 1.7 to 33 or more, so one mass stands for them only roughly. The polaron's binding and mass are unsure, since so strongly coupled a carrier may well trap itself and hop, which a large polaron's model doesn't describe. None of these numbers for the holes counts as a value, since in some directions their band turns back short of the energy at which its mass is fitted, so that the fitted masses jump from one direction to the next, and since in r²SCAN another valley at a point near k = (0.47, 0.5, 0.5), or a flat stretch of the band, lies within 0.05 eV of their edge, and the model leaves that out.", "Each band within 0.12 eV of an edge is calculated out to 0.4 Å⁻¹ from it, and interpolated smoothly between the calculated directions. The conductivity mass is from the carriers' mean squared speed in those bands, by Boltzmann's weights. Their kT is set to two fifths of the phonons' energy, so that a parabolic band's current would be carried at that energy.", "For the coupling and the range of masses, a band is taken as a parabola in each direction, which understates α and the polaron's mass where it flattens further out. Where it doesn't reach the phonons' energy, the parabola is fitted where it comes nearest to that, and is rough. In the coupling, a split-off band counts by its Boltzmann factor at 300 K, or is left out if it's over 0.04 eV away and flat in some direction. A polaron's mass is the conductivity mass times the factor that Feynman's whole solution gives for the ellipsoid that best fits its band."]}, "run_times": {"this_property": ["r²SCAN DFPT Γ-point phonons, permittivity and Born charges with their ground state (12 atoms, 48 k-points, further k-points of its own for the field's response): 19 s on 16 vCPUs (AMD EPYC).", "r²SCAN single point with band energies, 2 runs (12 atoms, 48 k-points): 10 s (bands at 56 k-points) and 10 s (bands at 34 k-points) on 4 vCPUs (AMD EPYC).", "Together these used 6.4 vCPU-minutes."]}}